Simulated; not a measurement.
{"molecule": "GaMe(Me-amd)", "what": "The cross section and rate for the ionisation of (N,N'-dimethylacetamidinato)(methyl)gallium by electrons, with its polarisability, in the gas", "formula": "C5H12GaN2", "ligands": {"Me": "methyl", "Me-amd": "N,N'-dimethylacetamidinato"}, "about": "Each species is calculated as one molecule in vacuum, in its lowest form found. Molecules are chosen to fill series, and some have never been made.", "series": ["The ions of MMe(Me-amd), in the gas", "The ions of GaMeX, in the gas", "The ions of GaMeₙ(Me-amd), in the gas"], "method": {"structure": "The lowest form found of the neutral, a doublet, from starts that the learned potential OrbMol-v2 proposed. It was relaxed in ωB97X-D3(BJ), in PySCF.", "cross_section": "The binary-encounter-Bethe (BEB) model of Kim and Rudd (Phys. Rev. A 50, 3954), a formula with no fitted constant, on the binding and kinetic energies of Hartree–Fock orbitals from PySCF 2.15.1. Those are in def2-TZVP. The level with the largest share (99%) of the orbital that ωB97X-D3(BJ)'s ion lacks is moved to ωB97M-V's vertical ionisation energy, as is any that lies above that, and the others keep Hartree–Fock's energies, which are often too deep. The rates depend strongly on those levels, so they're rougher than the peak. It's the total over all the ions that a collision gives, but leaves out excitation followed by autoionisation. Orbitals of like energies are listed together. Atoms beyond Ne have that basis uncontracted, and SBKJC core potentials, after Huo and Kim (Chem. Phys. Lett. 319, 576). Ionisation from those cores is left out.", "on_G₀W₀'s_levels": "The same sum, on ωB97X-D3(BJ)'s orbitals in that basis, with their binding energies from PySCF's G₀W₀ (density-fitted, by analytic continuation), and with no level moved. Each estimates a band of the photoelectron spectrum, without spin–orbit coupling, though beyond about 20 eV a real band often breaks up into satellites. Levels that DFT puts deeper than 40 eV only keep DFT's energies, and are marked so. A level's make-up is Löwdin's, in the free atoms' orbitals. Each spin has levels of its own, which only roughly stand for the ion's multiplets.", "dipole_and_polarisability": "ωB97M-V without its VV10 term, in PySCF, with all electrons in x2c-TZVPPall and diffuse functions. The polarisability is the electronic part alone, from the dipole in small static fields."}, "checks_against_measurements": ["On 13 measured peak cross sections of main-group molecules (etchants, CO2 and halides of Si, Ga, Ge and Sn), BEB on Hartree–Fock's levels is off by a mean of 1.54 Å² (20.6%), and it misses the limits that were set beforehand (20% in values, 50% in their differences, and 85% of those with the right sign). Its mean signed error is -9.8%, and its largest is 3.71 Å². Its differences between related molecules are 38% off, and 10 of the 11 that are clearly not zero have the right sign. On those 13, BEB on G₀W₀'s levels is off by 22.7%, and misses the limits too. On 7 more (alcohols, oxides of nitrogen and C2H2), which are too few to judge, the two are off by 12.5% and 20.6%, or 16.1% and 19.5% with a rough value for SiMe4.", "The rates, and the cross sections away from the peak, aren't checked.", "On 240 measured photoelectron bands up to 20 eV, of 50 small closed-shell molecules with no metal (matched in order), G₀W₀ is off by a mean of 0.24 eV (1.6%) and at most 1.0 eV, which passes the limit of 3% that was set beforehand. On 58 measured first bands of closed shells, many with heavy atoms, G₀W₀ is off by a mean of 0.15 eV (1.3%) and at most 0.5 eV, which passes the limit of 3% that was set beforehand. Radicals' aren't checked.", "On 16 measured polarisabilities (of hydrides, halides, three metallocenes and OsO4), ωB97M-V is off by a mean of 0.31 Å³ (3.6%), which passes the limit of 6% that was set beforehand, as do its trends. It had no case like this one, so this counts as unchecked."], "vertical_ionisation_energy_eV": {"ωB97M-V": 6.33, "PBE0-D3(BJ)": 6.34, "r²SCAN-D4": 6.42, "B2GP-PLYP-D3(BJ)": 6.29, "CCSD(T)": 6.34}, "Hartree–Fock_orbitals_[binding_eV,kinetic_eV,electrons]": [[6.9, 24.9, 1, "moved to the ionisation energy"], [8.9, 45.0, 2], [10.1, 38.1, 1], [10.8, 40.6, 1], [12.1, 47.5, 2], [12.8, 34.0, 2], [13.2, 33.5, 1], [13.9, 30.1, 1], [14.1, 25.8, 4], [14.8, 37.9, 2], [15.2, 32.4, 2], [15.6, 28.7, 4], [15.9, 26.8, 2], [17.2, 26.5, 2], [18.0, 33.5, 2], [18.1, 37.1, 2], [19.7, 40.9, 2], [24.0, 43.3, 2], [24.2, 36.8, 2], [26.2, 41.0, 2], [27.4, 39.0, 2], [30.5, 276.5, 2], [30.6, 347.2, 8], [31.7, 127.2, 2], [34.8, 52.8, 2], [121.9, 166.7, 6], [177.8, 88.6, 2], [306.2, 436.0, 10], [422.7, 601.8, 4]], "BEB_cross_section_Å²": {"8 eV": 0.391, "10 eV": 0.977, "12 eV": 1.77, "15 eV": 3.38, "20 eV": 7.42, "30 eV": 13.5, "50 eV": 18.8, "70 eV": 20.0, "100 eV": 19.5, "200 eV": 15.7, "500 eV": 9.45, "1000 eV": 5.82}, "its_peak": {"eV": 76, "Å²": 20.0}, "BEB_rate_coefficient_for_Maxwellian_electrons_m³_per_s": {"kT = 2 eV": {"value": 1.2e-15, "with_the_methods'_highest_and_lowest_ionisation_energies": [1.2e-15, 1.3e-15]}, "kT = 3 eV": {"value": 6.2e-15, "with_the_methods'_highest_and_lowest_ionisation_energies": [6.1e-15, 6.3e-15]}, "kT = 5 eV": {"value": 3.1e-14, "with_the_methods'_highest_and_lowest_ionisation_energies": [3e-14, 3.1e-14]}, "kT = 10 eV": {"value": 1.4e-13, "with_the_methods'_highest_and_lowest_ionisation_energies": [1.4e-13, 1.4e-13]}}, "on_G₀W₀'s_levels": {"G₀W₀_levels_[binding_eV,kinetic_eV,electrons,make-up]": [[6.5, 27.8, 1, "47% Ga 4p, 25% Ga 4s"], [8.1, 47.1, 2, "85% N 2p"], [9.4, 42.3, 1, "49% C 2p, 25% N 2p"], [9.8, 44.0, 1, "47% C 2p, 28% N 2p"], [10.9, 51.1, 2, "55% N 2p"], [11.8, 34.8, 2, "42% C 2p, 33% N 2p"], [12.3, 32.2, 1, "44% C 2p, 25% Ga 4s"], [12.8, 30.4, 1, "45% C 2p, 30% Ga 4s"], [13.4, 26.9, 4, "58% C 2p, 37% H 1s"], [13.7, 38.6, 2, "52% C 2p, 23% H 1s"], [14.2, 33.8, 2, "53% C 2p, 32% H 1s"], [14.5, 28.9, 3, "59% C 2p, 32% H 1s"], [14.6, 31.0, 1, "60% C 2p, 25% H 1s"], [14.9, 27.4, 2, "54% C 2p, 31% H 1s"], [15.7, 27.2, 2, "56% C 2p, 20% N 2p"], [16.4, 34.0, 2, "49% C 2p, 25% N 2p"], [16.5, 38.6, 2, "44% C 2p, 30% N 2p"], [17.5, 41.7, 2, "34% C 2p, 20% N 2p"], [21.3, 48.7, 4, "39% C 2s, 33% H 1s"], [23.1, 87.8, 2, "34% C 2s, 22% H 1s"], [24.0, 105.2, 1, "40% C 2s, 20% Ga 3d"], [24.1, 163.2, 1, "39% Ga 3d, 31% C 2s"], [24.6, 278.5, 3, "77% Ga 3d"], [24.7, 318.1, 3, "89% Ga 3d"], [24.8, 346.7, 4, "98% Ga 3d"], [26.6, 55.7, 2, "43% N 2s, 24% C 2p"], [29.3, 50.9, 2, "40% N 2s, 32% C 2s"], [104.0, 165.6, 6, "100% Ga 3p", "DFT's"], [154.8, 87.9, 2, "99% Ga 3s", "DFT's"], [280.1, 435.5, 10, "99% C 1s", "DFT's"], [391.7, 601.3, 4, "100% N 1s", "DFT's"]], "BEB_cross_section_Å²": {"8 eV": 0.316, "10 eV": 1.08, "12 eV": 2.08, "15 eV": 4.26, "20 eV": 9.11, "30 eV": 15.9, "50 eV": 21.4, "70 eV": 22.6, "100 eV": 21.9, "200 eV": 17.6, "500 eV": 10.6, "1000 eV": 6.51}, "its_peak": {"eV": 73, "Å²": 22.6}, "BEB_rate_coefficient_for_Maxwellian_electrons_m³_per_s": {"kT = 2 eV": 1.4e-15, "kT = 3 eV": 7.3e-15, "kT = 5 eV": 3.7e-14, "kT = 10 eV": 1.7e-13}, "agreement": "Its first level, at 6.47 eV, is 2% above ωB97M-V's vertical ionisation energy. Its peak is 13% above that on Hartree–Fock's levels, and its rate at kT = 3 eV is 17% above theirs."}, "in_ωB97M-V": {"dipole_moment_D": 3.13, "mean_polarisability_Å³": 17.6}, "atoms_in_ωB97X-D3(BJ)_Å": "Ga 0.000 0.000 0.000; C -1.429 1.277 -0.549; H -1.170 1.774 -1.497; H -1.550 2.043 0.233; H -2.389 0.756 -0.689; C -0.655 -1.077 3.060; N 0.015 -0.356 2.005; C 1.118 0.362 2.162; C 1.857 0.551 3.457; N 1.518 0.895 1.015; C 2.712 1.693 0.879; H -0.016 -1.854 3.520; H -1.533 -1.587 2.638; H -1.019 -0.412 3.865; H 1.978 1.624 3.668; H 1.338 0.080 4.300; H 2.866 0.117 3.375; H 3.629 1.136 1.147; H 2.815 2.010 -0.168; H 2.680 2.608 1.499", "run_times": ["ωB97X-D3(BJ) relaxations of a neutral species, with its vibrations, and its single points in four functionals and with spin–orbit coupling, and its ions at that structure, its Hartree–Fock orbitals and its dipole in small fields, in PySCF (20 atoms): 1,370 s on 8 vCPUs (AMD EPYC).", "ωB97X-D3(BJ) single points of a neutral and its cation, with the neutral's Hartree–Fock orbitals and G0W0 levels, in PySCF (20 atoms): 632 s on 8 vCPUs (AMD EPYC)."]}